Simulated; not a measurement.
{"formula": "Ti4In3Ga", "space_group": "P4/mmm", "property": "plasma frequency and Fermi velocity", "method": {"name": "r²SCAN", "program": "The DFT code and BoltzTraP2 26.3.1", "known_error": "In our tests on 28 metals, its plasma frequencies missed the measured ones by 13% in the median and were mostly too high, most of all in the magnets Fe and FeSn, at 1.7 and 2.6 times the measured."}, "notes": ["BoltzTraP2 interpolated the bands from 2268 irreducible k-points. The sums over the Fermi surface are at 300 K, without spin–orbit coupling, averaged over magnetic domains. The plasma frequency is Drude's, unscreened. All electrons are taken to have one mean free path λ, which isn't calculated. Correlations that make electrons heavier are left out.", "These are the figures of the magnetic order that is given, and can change much with that order."], "caution": "The crystal's structure or ground state is in some doubt; see the notes after the results.", "values": {"plasma_frequency_eV": 2.96, "rms_fermi_velocity_1e5_m_per_s": 3.39, "resistivity_times_mean_free_path_1e-16_ohm_m2": 20.9, "lowest_plasma_frequency_eV": 1.62, "highest_plasma_frequency_eV": 3.44, "resistivity_times_mean_free_path_along_best_axis_1e-16_ohm_m2": 15.2, "resistivity_times_mean_free_path_along_worst_axis_1e-16_ohm_m2": 85.2}, "structure": {"cell": {"a": 2.937, "c": 16.887}, "sites": [["Ti", "2g", 0, 0, 0.13], ["Ti", "2g", 0, 0, 0.3916], ["In", "1c", 0.5, 0.5, 0], ["In", "2h", 0.5, 0.5, 0.2606], ["Ga", "1d", 0.5, 0.5, 0.5]], "relaxed_in": "r²SCAN", "starting_structure": "a calculated one from the Alexandria database"}, "ground_state": {"method": "r²SCAN", "program": "dft", "energy_above_hull_meV_per_atom": 18, "magnetic_order": "antiferromagnetic"}, "notes_on_the_results": {"notes": ["The plasma frequency is 3.44 eV in the ab plane and 1.62 along c, with a root mean square of 2.96. On their own k-mesh, these sums have 0.53 states per eV and atom at the Fermi level.", "The resistivity times λ is 15.2 × 10⁻¹⁶ Ω m² in the ab plane and 85.2 along c, with a harmonic mean of 20.9.", "The remaining notes are on the crystal's structure and ground state.", "Only some starts reach its moments, and DFT often gives such a metal moments that the real one lacks, so this one's may not be real.", "In its magnetic order, a distortion strains the crystal by up to 0.5%, which is averaged out in the structure that is given."]}, "run_times": {"this_property": ["r²SCAN single point with band energies, 13 runs (16 atoms, 288 k-points, spin-polarised): from 35 s (bands at 66 k-points) to 86 s (bands at 320 k-points) on 16 vCPUs (AMD EPYC), summing to 14 min.", "BoltzTraP2, band interpolation and Boltzmann transport, 5 runs (16 atoms, 20 bands): from 5 s (66 irreducible k-points) to 39 s (2,268 irreducible k-points) on 4 vCPUs (AMD EPYC), summing to 68 s.", "Together these used 3.7 vCPU-hours."]}}